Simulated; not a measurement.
{"film": "amorphous Zr₂Al₂O₇", "guest": "Sb", "method": "Plane-wave PAW DFT in our DFT code, at Γ, in fixed periodic cells with one added atom of the guest. Many starts were proposed by a learned potential, and r²SCAN found every structure here, with a cutoff of 330 eV, coarse grids and a held total spin. Energies are single points at those structures, with a free spin and the program's search for lower electronic states, in r²SCAN, r²SCAN+rVV10 and PBEsol at 570 eV, and in HSE06 and DD-PBE0 at 510 eV. (The cutoffs are smooth, and the program's warnings quote their upper ends, 10% higher.) Another method may prefer another site, spin or path than r²SCAN's. DD-PBE0 is PBE0 with 1/ε∞ of exact exchange, here 0.26. A full shell with a wide gap was tested for a magnetic state only in r²SCAN. There is no spin–orbit coupling, and no thermal or zero-point term. A cell's highest filled and lowest empty Kohn–Sham levels are given where they lie at the guest, shifted for its images, which can put them outside the gap.", "cells": "The film is modelled by 6 periodic cells, with no surface, which were chosen from 8 for a low energy and a wide gap. First the learned potential PET-MAD-S 1.6 quenched them from the melt at a median rate of about 60 K/ps, with springs to keep hot anions from pairing. r²SCAN, in an earlier build of our DFT code, then aged each by keeping whichever of over 100 local disturbances lowered it, and r²SCAN+rVV10 relaxed it to zero stress. This record uses 2 of them.", "check_against_measurements": "We found no measured energy of solution or charge level to check these against. Ten ions' bonds in silica, two silicate glasses and As₂Se₃ were a mean of 3.7% from those in X-ray absorption, and mostly too long, which missed our mark of 3%. The measured ions have compensating charges nearby, which these lack, and six are in a glass of another composition.", "known_errors": "Cells scatter by a median 0.14 eV, and in 10 trials another seed's first search moved the stablest energy by a mean of 0.15 eV (each about 6% of a typical one), and at worst by 0.65 eV. In cells four times as large, 9 energies at charge +1 moved by a mean of 0.02 eV (about 1%), 16 at +2 by 0.10 eV (2%), and 10 at higher charges by 0.25 eV (5%), and at worst by 0.53 eV. About a tenth of charged sites have a potential that is centred away from the guest, and can be further off. VASP's r²SCAN, at the same structures, differed from 21 energies of solution by a mean of 0.04 eV (1.5%). A search twice as hard found a site over 0.1 eV lower for 16 of 81 charges, and ended that much higher for 3. Real films have rarer and deeper sites, and other defects, than a few small cells do, and their density may differ.", "film_alone": {"atoms_in_a_cell": {"Al": 20, "O": 70, "Zr": 20}, "density_g_per_cm3": 4.74, "r²SCAN_permittivity_at_Γ_as_a_median_of_three_cells": {"static": 15.85, "optical": 3.91}, "gap_at_Γ_eV": {"r²SCAN": 4.27, "r²SCAN+rVV10": 4.26, "PBEsol": 3.74, "HSE06": 5.4, "DD-PBE0": 6.26}}, "definitions": "An energy of solution is that of moving one atom from its own crystal (rhombohedral Sb, relaxed in each semilocal method on a dense mesh), or from the vacuum, to the lowest site found in a cell. Any electrons go to or from the middle of that method's gap. A real contact sets another Fermi level, and each eV higher adds the charge × 1 eV, so a negative energy needn't mean that the metal dissolves. A charge is the whole cell's, and needn't be the guest's oxidation state. Its images are corrected by Kumagai and Oba's scheme. Charges from −1 to +5 were tried. A learned potential relaxed over 100 starts in a cell, in its voids and its bonds, and at each charge r²SCAN relaxed the lowest few and some others. In cell 1 r²SCAN also started from low sites found there for Ir, Co and W. In cell 2 r²SCAN also started from low sites found there for Sn, Y and Ru. The guest replaces no atom, so a slow reaction with the film could end lower. A charge has values only if r²SCAN leaves no loose electron, hole or spin in the film in at least half of the cells, though the film's own bonds may take up or give a pair of electrons. A level under 0 or over the gap lies in a band. Two of the film's atoms count as bonded up to 0.33 Å over their covalent radii's sum, unless both are Si, Ge, B or P and they share two or more N, O or C neighbours. A bond is listed as broken or made only if their distance also changes by over 0.5 Å, and a metal's contacts with metals, Si or Ge aren't listed.", "stablest_charge_at_mid-gap": {"r²SCAN": "+3", "r²SCAN+rVV10": "+3", "PBEsol": "+3", "HSE06": "+3", "DD-PBE0": "+3"}, "references'_moments_μB": {"the_free_atom": 3.0}, "mean_charge_levels_over_the_valence_edge_eV": {"r²SCAN": {"+5/+3": 0.72, "+3/+1": 3.0, "+1/−1": 3.35}, "r²SCAN+rVV10": {"+5/+3": 0.7, "+3/+1": 2.99, "+1/−1": 3.37}, "PBEsol": {"+5/+3": 0.42, "+3/+1": 2.64, "+1/−1": 3.05}, "HSE06": {"+5/+3": 1.52, "+3/+1": 3.79, "+1/−1": 4.02}, "DD-PBE0": {"+5/+3": 1.97, "+3/+1": 4.25, "+1/−1": 4.48}}, "methods_agree_on": {"the_stablest_charge": true, "the_sign_from_its_crystal": true, "the_sign_from_the_free_atom": true}, "by_charge": {"−1": {"mean_from_its_crystal_eV": {"r²SCAN": 5.14, "r²SCAN+rVV10": 4.86, "PBEsol": 4.56}, "mean_from_the_free_atom_eV": {"r²SCAN": 2.6, "r²SCAN+rVV10": 2.07, "PBEsol": 1.46, "HSE06": 2.86, "DD-PBE0": 2.86}, "r²SCAN_lowest_sites": {"cell 1": {"from_its_crystal_eV": 5.56, "charge_correction_in_that_eV": 0.11, "film's_bonds_changed": {"broken": {"Al–O": 1, "Zr–O": 3}, "made": {"Al–O": 2, "Zr–O": 3}}, "neighbours_Å": "O 2.18, O 2.46, Al 2.67, Al 2.83, Zr 2.99, Zr 3.03", "guest's_Bader_charge_e": -0.47, "cell's_moment_μB": 0, "highest_filled_level": {"over_the_film's_valence_edge_eV": 1.86, "share_on_the_guest": 0.44}}, "cell 2": {"from_its_crystal_eV": 4.73, "charge_correction_in_that_eV": 0.13, "film's_bonds_changed": {"broken": {"Al–O": 6, "Zr–O": 8}, "made": {"Al–O": 7, "Zr–O": 4}}, "neighbours_Å": "O 2.19, O 2.53, Al 2.89, Zr 2.97", "guest's_Bader_charge_e": -0.2, "cell's_moment_μB": 0, "highest_filled_level": {"over_the_film's_valence_edge_eV": 2.66, "share_on_the_guest": 0.44}}}}, "0": {"mean_from_its_crystal_eV": {"r²SCAN": 4.22, "r²SCAN+rVV10": 3.92, "PBEsol": 3.67}, "mean_from_the_free_atom_eV": {"r²SCAN": 1.68, "r²SCAN+rVV10": 1.13, "PBEsol": 0.57, "HSE06": 1.78, "DD-PBE0": 1.76}, "r²SCAN_lowest_sites": {"cell 1": {"from_its_crystal_eV": 4.69, "film's_bonds_changed": {"broken": {"Zr–O": 5}, "made": {"Zr–O": 4}}, "neighbours_Å": "O 2.21, O 2.48, O 2.56, Al 2.77, Zr 2.94", "guest's_Bader_charge_e": 0.3, "cell's_moment_μB": 1.0, "guest's_Hirshfeld_moment_μB": 0.45, "highest_filled_level": {"over_the_film's_valence_edge_eV": 2.89, "share_on_the_guest": 0.39}, "lowest_empty_level": {"over_the_film's_valence_edge_eV": 3.86, "share_on_the_guest": 0.31}}, "cell 2": {"from_its_crystal_eV": 3.75, "film's_bonds_changed": {"broken": {"Al–O": 7, "Zr–O": 8}, "made": {"Al–O": 7, "Zr–O": 4}}, "neighbours_Å": "O 2.13, O 2.63, Zr 2.95, Al 3.00", "guest's_Bader_charge_e": 0.29, "cell's_moment_μB": 1.0, "guest's_Hirshfeld_moment_μB": 0.55, "highest_filled_level": {"over_the_film's_valence_edge_eV": 2.29, "share_on_the_guest": 0.49}, "atoms_within_3.6_Å_of_the_guest_xyz": "O 0.56 1.43 -1.47; O -0.27 -1.19 2.32; O -2.00 -1.85 -0.65; O 1.43 -2.51 -0.11; Zr 0.59 -2.02 -2.07; Al -0.47 2.78 1.03; O 2.85 1.00 -0.07; O 1.27 2.64 0.81; O -0.29 -0.28 -3.06; Zr -1.86 0.24 2.53; O 2.38 -0.65 2.09; Al -3.15 -0.52 -0.59; O -1.36 2.91 -0.51; O 2.23 -0.73 -2.33; Al 2.03 2.50 -0.86; Zr -1.24 1.86 -2.50; O -0.97 1.97 2.54; O -2.79 0.67 -1.83; Al 2.74 -1.84 0.86; Al 1.34 0.72 -3.12; O -3.36 0.13 1.01"}}}, "+1": {"mean_from_its_crystal_eV": {"r²SCAN": 2.71, "r²SCAN+rVV10": 2.38, "PBEsol": 2.2}, "mean_from_the_free_atom_eV": {"r²SCAN": 0.17, "r²SCAN+rVV10": -0.41, "PBEsol": -0.9, "HSE06": 0.2, "DD-PBE0": 0.15}, "r²SCAN_lowest_sites": {"cell 1": {"from_its_crystal_eV": 3.28, "charge_correction_in_that_eV": 0.06, "film's_bonds_changed": {"broken": {"Zr–O": 5}, "made": {"Zr–O": 4}}, "guest's_Bader_charge_e": 0.95, "cell's_moment_μB": 0, "highest_filled_level": {"over_the_film's_valence_edge_eV": 1.68, "share_on_the_guest": 0.38}}, "cell 2": {"from_its_crystal_eV": 2.14, "charge_correction_in_that_eV": -0.06, "film's_bonds_changed": {"broken": {"Al–O": 18, "Zr–O": 30}, "made": {"Al–O": 21, "Zr–O": 28}}, "neighbours_Å": "O 2.07, O 2.21, Zr 3.43", "guest's_Bader_charge_e": 0.81, "cell's_moment_μB": 0, "highest_filled_level": {"over_the_film's_valence_edge_eV": 2.76, "share_on_the_guest": 0.49}, "atoms_within_3.6_Å_of_the_guest_xyz": "O -0.30 -1.60 -1.27; O -0.24 -1.77 1.30; O -0.33 0.55 2.80; O -2.75 -0.24 1.13; Al 0.67 -1.32 -2.68; Al -0.38 -3.16 -0.17; O 1.99 -0.70 2.42; O -0.85 1.15 -2.89; Al 1.57 -2.31 1.73; Zr -1.80 -0.80 2.70; O 1.64 0.17 -2.92; O 1.48 -3.07 0.07; Zr 3.02 0.74 -1.44; O 3.03 1.52 0.59; O 3.40 -0.98 -0.20; Al 3.26 -0.04 1.42"}}}, "+2": {"mean_from_its_crystal_eV": {"r²SCAN": 2.0, "r²SCAN+rVV10": 1.68, "PBEsol": 1.63}, "mean_from_the_free_atom_eV": {"r²SCAN": -0.54, "r²SCAN+rVV10": -1.11, "PBEsol": -1.47, "HSE06": -0.72, "DD-PBE0": -0.78}, "r²SCAN_lowest_sites": {"cell 1": {"from_its_crystal_eV": 2.91, "charge_correction_in_that_eV": 0.35, "film's_bonds_changed": {"broken": {"Al–O": 4, "Zr–O": 12}, "made": {"Al–O": 9, "Zr–O": 10}}, "guest's_Bader_charge_e": 1.49, "cell's_moment_μB": 1.0, "guest's_Hirshfeld_moment_μB": 0.43, "highest_filled_level": {"over_the_film's_valence_edge_eV": 2.14, "share_on_the_guest": 0.39}, "lowest_empty_level": {"over_the_film's_valence_edge_eV": 3.29, "share_on_the_guest": 0.34}, "atoms_within_3.6_Å_of_the_guest_xyz": "O 0.92 1.00 1.44; O 1.05 -1.55 0.87; O 2.25 -0.11 -0.92; O -0.08 -1.73 -1.85; O -1.17 2.49 -0.20; O -2.04 1.05 1.92; O -2.98 -0.18 -0.26; O -1.34 -2.59 0.74; Al 2.74 -1.23 0.43; Zr -2.41 -1.00 1.58; O -0.68 -0.85 2.99; Al 1.83 -1.42 -2.24; Al 1.70 2.55 1.12; Al -0.84 -0.76 -3.23; Zr -0.41 1.22 3.28; O 0.85 2.34 -2.59"}, "cell 2": {"from_its_crystal_eV": 1.09, "charge_correction_in_that_eV": 0.25, "film's_bonds_changed": {"broken": {"Al–O": 19, "Zr–O": 30}, "made": {"Al–O": 21, "Zr–O": 30}}, "neighbours_Å": "O 2.00, O 2.04, O 2.04, O 2.43", "guest's_Bader_charge_e": 1.96, "cell's_moment_μB": 1.0, "atoms_within_3.6_Å_of_the_guest_xyz": "O -1.95 -0.13 0.41; O 0.05 -1.74 1.05; O 0.01 -1.43 -1.46; O -0.17 0.66 2.33; Zr -1.59 -0.73 2.52; O 2.23 -0.58 2.07; Al -0.06 -3.14 -0.48; Al 1.89 -2.24 1.42; Al 0.95 -1.22 -2.91; Al -3.25 0.57 -0.58; O -2.41 2.27 -0.96; O -0.56 1.21 -3.21; O 1.78 -2.97 -0.25; O 1.88 0.29 -2.98"}}}, "+3": {"mean_from_its_crystal_eV": {"r²SCAN+rVV10": 0.67, "PBEsol": 0.66}, "mean_from_the_free_atom_eV": {"r²SCAN+rVV10": -2.12, "PBEsol": -2.44, "HSE06": -1.98, "DD-PBE0": -2.08}, "r²SCAN_lowest_sites": {"cell 1": {"charge_correction_in_that_eV": 0.76, "film's_bonds_changed": {"broken": {"Al–O": 4, "Zr–O": 13}, "made": {"Al–O": 9, "Zr–O": 11}}, "guest's_Bader_charge_e": 1.99, "cell's_moment_μB": 0, "highest_filled_level": {"over_the_film's_valence_edge_eV": -0.53, "share_on_the_guest": 0.23}}, "cell 2": {"from_its_crystal_eV": -0.3, "charge_correction_in_that_eV": 0.49, "film's_bonds_changed": {"broken": {"Al–O": 19, "Zr–O": 29}, "made": {"Al–O": 21, "Zr–O": 28}}, "guest's_Bader_charge_e": 1.96, "cell's_moment_μB": 0, "atoms_within_3.6_Å_of_the_guest_xyz": "O -1.95 -0.11 0.41; O 0.05 -1.73 1.07; O 0.01 -1.42 -1.46; O -0.17 0.69 2.33; Zr -1.61 -0.68 2.53; O 2.23 -0.59 2.09; Al -0.06 -3.12 -0.47; Al 1.89 -2.24 1.44; Al 0.93 -1.21 -2.92; Al -3.25 0.61 -0.58; O 1.78 -2.97 -0.23; O -2.40 2.32 -0.97; O -0.59 1.26 -3.22; O 1.86 0.30 -3.01"}}}, "+4": {"mean_from_its_crystal_eV": {"r²SCAN": 2.91, "r²SCAN+rVV10": 2.59, "PBEsol": 2.57}, "mean_from_the_free_atom_eV": {"r²SCAN": 0.36, "r²SCAN+rVV10": -0.2, "PBEsol": -0.53, "HSE06": -0.14, "DD-PBE0": -0.24}, "r²SCAN_lowest_sites": {"cell 1": {"from_its_crystal_eV": 4.0, "charge_correction_in_that_eV": 1.34, "film's_bonds_changed": {"broken": {"Al–O": 5, "Zr–O": 13}, "made": {"Al–O": 10, "Zr–O": 10}}, "neighbours_Å": "O 1.95, O 2.00, O 2.03, O 2.09, O 2.34", "guest's_Bader_charge_e": 2.46, "cell's_moment_μB": 1.0, "guest's_Hirshfeld_moment_μB": 0.33, "highest_filled_level": {"over_the_film's_valence_edge_eV": 0.26, "share_on_the_guest": 0.3}, "lowest_empty_level": {"over_the_film's_valence_edge_eV": 1.2, "share_on_the_guest": 0.3}, "atoms_within_3.6_Å_of_the_guest_xyz": "O 0.71 1.09 1.45; O 0.83 -1.51 1.01; O 1.84 -0.09 -0.86; O -1.19 1.58 -0.68; O -0.31 -1.55 -1.73; O -2.07 0.96 1.76; O -1.52 -2.47 0.77; Al 2.56 -1.53 0.64; Al 1.61 -1.38 -2.21; O -3.19 -0.33 -0.17; Al 1.51 2.63 1.16; O -0.89 -0.85 3.05; Zr -2.66 -1.04 1.70; Al -1.06 -0.78 -3.25; O 0.73 2.32 -2.60; Zr -0.59 1.26 3.29"}, "cell 2": {"from_its_crystal_eV": 1.81, "charge_correction_in_that_eV": 0.75, "film's_bonds_changed": {"broken": {"Al–O": 18, "Zr–O": 29}, "made": {"Al–O": 20, "Zr–O": 29}}, "neighbours_Å": "O 2.00, O 2.03, O 2.04, O 2.43", "guest's_Bader_charge_e": 1.97, "cell's_moment_μB": 1.0, "atoms_within_3.6_Å_of_the_guest_xyz": "O -1.95 -0.11 0.42; O 0.05 -1.72 1.08; O 0.00 -1.43 -1.45; O -0.16 0.71 2.32; Zr -1.62 -0.65 2.53; O 2.24 -0.58 2.10; Al -0.06 -3.12 -0.44; Al 1.89 -2.23 1.45; Al 0.93 -1.21 -2.91; Al -3.25 0.60 -0.56; O -2.39 2.32 -0.96; O 1.78 -2.97 -0.21; O -0.59 1.26 -3.22; O 1.87 0.29 -3.03"}}}, "+5": {"mean_from_its_crystal_eV": {"r²SCAN": 3.81, "r²SCAN+rVV10": 3.52, "PBEsol": 3.56}, "mean_from_the_free_atom_eV": {"r²SCAN": 1.27, "r²SCAN+rVV10": 0.73, "PBEsol": 0.46, "HSE06": 0.37, "DD-PBE0": 0.25}, "r²SCAN_lowest_sites": {"cell 1": {"from_its_crystal_eV": 4.52, "charge_correction_in_that_eV": 2.12, "film's_bonds_changed": {"broken": {"Al–O": 6, "Zr–O": 6}, "made": {"Al–O": 7, "Zr–O": 2}}, "neighbours_Å": "O 1.92, O 1.94, O 1.97, O 1.97, O 2.03, O 2.04", "guest's_Bader_charge_e": 3.14, "cell's_moment_μB": 0, "atoms_within_3.6_Å_of_the_guest_xyz": "O -0.11 -1.25 -1.46; O 0.95 -1.19 1.20; O -0.84 1.25 -1.26; O -1.91 -0.25 0.38; O 0.55 1.50 1.25; O 1.92 0.44 -0.51; Al 2.72 -0.78 0.72; O -0.83 -0.07 2.88; Al -2.69 0.68 -1.13; Al 0.39 1.09 3.04; O -0.32 -3.26 0.07; Al 0.31 -2.80 1.76; Al -0.47 3.02 1.43; Al 0.44 -3.00 -1.53; O 1.57 0.45 -2.99; Zr -0.45 -0.56 -3.38; Zr 0.33 2.52 -2.39; O -2.17 2.48 1.25; Zr 2.59 2.39 0.60"}, "cell 2": {"from_its_crystal_eV": 3.09, "charge_correction_in_that_eV": 1.78, "film's_bonds_changed": {"broken": {"Al–O": 2, "Zr–O": 4}, "made": {"Al–O": 4, "Zr–O": 4}}, "neighbours_Å": "O 1.90, O 1.93, O 1.99, O 2.00, O 2.09, O 2.10", "guest's_Bader_charge_e": 3.05, "cell's_moment_μB": 0, "atoms_within_3.6_Å_of_the_guest_xyz": "O 1.38 -1.27 0.28; O -1.49 -1.18 0.38; O 0.98 1.69 -0.35; O -0.23 0.92 1.77; O 0.38 0.13 -2.05; O -1.65 1.17 -0.59; Al 0.44 2.57 1.21; Al -2.99 0.30 0.32; Zr -0.44 2.37 -1.95; Al 2.14 0.69 -2.36; O 0.04 -2.34 -2.28; Zr 1.83 -2.52 -1.27; Zr -1.38 -0.19 3.28"}}}}, "doubts": ["Some of these results are doubtful; see the notes after them."], "notes_on_the_results": {"doubts": ["At charge +2 in cell 2, in r²SCAN, r²SCAN+rVV10, PBEsol, HSE06 and DD-PBE0, an electron lies in the film, away from the guest.", "At charge +4 in cell 2, in r²SCAN, r²SCAN+rVV10, PBEsol, HSE06 and DD-PBE0, a hole lies in the film, or in a new bond between its anions."]}, "run_times": ["the guest's starting places, by geometry alone, 2 runs: 9 s each on 4 vCPUs (AMD EPYC 9755).", "relaxations with a learned potential, and not DFT, 28 runs (111 atoms): 7 to 22 s each on one shared H100.", "relaxations at each charge, in r²SCAN at the searches' cutoff, in our DFT code, 2 runs (111 atoms): 189 to 200 s each on one H100.", "relaxations at each charge, in r²SCAN at the searches' cutoff, in our DFT code, 16 runs (111 atoms): 106 to 1,719 s each on 4 vCPUs (AMD EPYC 9755).", "single points in r²SCAN, then r²SCAN+rVV10, then PBEsol, with the search for lower states, in our DFT code, 16 runs (110 to 111 atoms): 90 to 494 s each on 8 vCPUs (AMD EPYC, AMD EPYC 9755).", "single points in HSE06, then DD-PBE0, with the search for lower states, in our DFT code, 2 runs (110 atoms): 14 to 20 s each on one H200.", "relaxations of the film with the guest taken out, in r²SCAN at the searches' cutoff, in our DFT code, 2 runs (110 atoms): 889 to 1,216 s each on 4 vCPUs (AMD EPYC 9755).", "single points in r²SCAN, with the search for lower states, in our DFT code, 4 runs (110 atoms): 73 to 413 s each on 8 vCPUs (AMD EPYC 9755).", "single points in HSE06, then DD-PBE0, with the search for lower states, in our DFT code, 14 runs (111 atoms): 15 to 57 s each on one H100.", "the free atom in r²SCAN, in our DFT code (1 atoms): 38 s on 8 vCPUs (AMD EPYC).", "the free atom in r²SCAN+rVV10, in our DFT code (1 atoms): 64 s on 8 vCPUs (AMD EPYC).", "the free atom in PBEsol, in our DFT code (1 atoms): 25 s on 8 vCPUs (AMD EPYC).", "the free atom in HSE06, in our DFT code (1 atoms): 30 s on 8 vCPUs (AMD EPYC).", "the free atom in DD-PBE0, in our DFT code (1 atoms): 37 s on 8 vCPUs (AMD EPYC 9755).", "the guest's own crystal, relaxed in r²SCAN, in our DFT code (2 atoms): 23 s on 8 vCPUs (AMD EPYC).", "the guest's own crystal, relaxed in r²SCAN+rVV10, in our DFT code (2 atoms): 21 s on 8 vCPUs (AMD EPYC).", "the guest's own crystal, relaxed in PBEsol, in our DFT code (2 atoms): 15 s on 8 vCPUs (AMD EPYC)."]}